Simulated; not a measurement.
{"formula": "TbPdGa2", "space_group": "Cmcm", "property": "orbital make-up of the electronic states", "method": {"name": "r²SCAN, with Löwdin's projections of the states", "program": "our DFT code", "known_error": "In our tests on 61 crystals, our DFT code and VASP agreed within 0.05 eV on a centre and 1 point on a share nine times in ten, but another choice of orbitals often changes a share by 10 to 60% of itself, and typically moves a centre by 0.1 eV, or by 0.3 for an early metal's d and 0.7 for a metal's p."}, "notes": ["Our DFT code projects the states on free atoms' orbitals, made orthogonal by Löwdin's method, and our own script averages over energy, so counts and shares are approximate.", "A shell's centre is the mean energy of the middle 80% of its filled states, over all its element's atoms, and its marks are the means around their 10% and 90% points. Its count includes its share of the bonds, so a formally empty shell has one too.", "Energies are from the Fermi level, and states are counted down to −12 eV, or −17 for Tb 5d, Ga 4s and Ga 4p. A shell may have gaps between its marks, so its centre is a mean and needn't be a level. Weight in a distant band can pull a mark far out, and the centre too.", "Densities of states are of both spins, and are converged to about 5%, except beside narrow peaks and in dips. Those at the Fermi level are averaged over about 0.1 eV, so beside a steep edge they take in its tail.", "The rest of the states lies in shells that aren't named, such as most elements' outer s, or in no orbital, as between the atoms. Most metals' empty p shells aren't projected on, so their neighbours' counts and shares take in part of that weight.", "The d shell of Tb is wide enough to take in part of the neighbours' states, so its weight in the filled states and at the Fermi level can be too high.", "The remaining notes are on the crystal's structure and ground state.", "Tb is calculated as trivalent, with its 4f electrons held in the core, so their moment and levels are left out. Its PAW file is pslibrary's, regenerated with an added f projector that was set by agreement with VASP."], "values": {"filled_shells": {"Tb 5d": {"electrons_per_atom": 2.1, "centre_eV": -2.53, "lower_mark_eV": -6.9, "upper_mark_eV": -0.3}, "Pd 4d": {"electrons_per_atom": 9.2, "centre_eV": -3.49, "lower_mark_eV": -4.7, "upper_mark_eV": -2.1}, "Ga 4s": {"electrons_per_atom": 1.1, "centre_eV": -6.65, "lower_mark_eV": -8.9, "upper_mark_eV": -2.0}, "Ga 4p": {"electrons_per_atom": 2.2, "centre_eV": -2.82, "lower_mark_eV": -6.9, "upper_mark_eV": -0.5}}, "states_at_the_fermi_level_per_eV_per_atom": 0.4, "mean_states_per_eV_per_atom_in_ranges_from_the_fermi_level": {"−1.5 to 0 eV": 0.56, "−0.3 to 0 eV": 0.52, "0 to 0.3 eV": 0.32, "0 to 1.5 eV": 0.32}, "shares_at_the_fermi_level_percent": {"Tb 5d": 42, "Ga 4p": 37, "Pd 4d": 11, "Ga 4s": 4, "the rest": 6}, "states_at_the_fermi_level_per_eV_per_atom_of_its_element": {"Tb 5d": 0.68, "Pd 4d": 0.18, "Ga 4s": 0.03, "Ga 4p": 0.29}}, "structure": {"cell": {"a": 4.418, "b": 10.105, "c": 6.577}, "sites": [["Tb", "4c", 0, 0.0896, 0.25], ["Pd", "4c", 0, 0.7998, 0.25], ["Ga", "8f", 0, 0.3729, 0.0546]], "relaxed_in": "r²SCAN", "starting_structure": "a calculated one from the Materials Project"}, "ground_state": {"method": "r²SCAN", "program": "our DFT code", "energy_above_hull_meV_per_atom": 0, "magnetic_order_without_4f_moments": "none"}, "notes_on_the_results": {"notes": ["Within 1.5 eV of the Fermi level the density of states, per eV and atom and averaged over about 0.1 eV, is highest (0.70) at −1.25 eV. It stays above half of that from −1.53 to +0.08 eV, which reaches beyond those 1.5 eV. Within 1.5 eV of the Fermi level it is lowest (0.18) at +0.60 eV."]}, "run_times": {"this_property": ["Our DFT code, r²SCAN single point with density of states (8 atoms, 486 k-points, 2,560-point k-mesh for the density of states): 24 s on 16 vCPUs (AMD EPYC)."]}}